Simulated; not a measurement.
{"formula": "C9H19NO7", "space_group": "P1", "property": "orbital make-up of the electronic states", "method": {"name": "r²SCAN+rVV10, with Löwdin's projections of the states", "program": "our DFT code", "known_error": "In our tests on 61 crystals, our DFT code and VASP agreed within 0.05 eV on a centre and 1 point on a share nine times in ten, but another choice of orbitals often changes a share by 10 to 60% of itself, and typically moves a centre by 0.1 eV, or by 0.3 for an early metal's d and 0.7 for a metal's p."}, "notes": ["Our DFT code projects the states on free atoms' orbitals, made orthogonal by Löwdin's method, and our own script averages over energy, so counts and shares are approximate.", "A shell's centre is the mean energy of the middle 80% of its filled states, over all its element's atoms, and its marks are the means around their 10% and 90% points. Its count includes its share of the bonds, so a formally empty shell has one too.", "What a shell has below the lowest energy that is counted, as in the 2s bands of N, O and F, is left out, so its count can be short.", "Energies are from the valence-band top, and states are counted down to −12 eV. A shell may have gaps between its marks, so its centre is a mean and needn't be a level. Weight in a distant band can pull a mark far out, and the centre too.", "The shares of the highest filled and the lowest empty state are means over any states that are degenerate with them. Those within 0.3 eV can differ, since a flatter band nearby can outweigh that state.", "The rest of the states lies in shells that aren't named, such as most elements' outer s, or in no orbital, as between the atoms.", "The remaining notes are on the crystal's structure and ground state.", "In a crystal of molecules, the gap in r²SCAN+rVV10 was typically 35 to 45% narrower than by G₀W₀ in our tests."], "values": {"filled_shells": {"C 2p": {"electrons_per_atom": 2.6, "centre_eV": -5.07, "lower_mark_eV": -8.4, "upper_mark_eV": -2.5}, "H 1s": {"electrons_per_atom": 0.6, "centre_eV": -5.27, "lower_mark_eV": -9.5, "upper_mark_eV": -2.4}, "O 2p": {"electrons_per_atom": 4.7, "centre_eV": -3.12, "lower_mark_eV": -7.6, "upper_mark_eV": -0.3}, "N 2p": {"electrons_per_atom": 2.6, "centre_eV": -5.78, "lower_mark_eV": -9.0, "upper_mark_eV": -3.4}}, "shares_within_0.3_eV_of_the_valence_band_top_percent": {"O 2p": 78, "C 2p": 13, "H 1s": 6, "the rest": 3}, "shares_within_0.3_eV_of_the_conduction_band_bottom_percent": {"C 2p": 52, "O 2p": 34, "H 1s": 6, "the rest": 7}, "shares_of_the_highest_filled_state_percent": {"O 2p": 76, "C 2p": 17, "H 1s": 2, "the rest": 5}, "shares_of_the_lowest_empty_state_percent": {"C 2p": 53, "O 2p": 34, "H 1s": 6, "the rest": 8}}, "structure": {"cell": {"a": 6.147, "b": 6.681, "c": 7.371, "alpha": 95.43, "beta": 100.37, "gamma": 107.84}, "sites": [["C", "1a", 0, 0, 0], ["C", "1a", 0.0012, 0.3307, 0.4866], ["C", "1a", 0.0071, 0.6296, 0.9623], ["C", "1a", 0.1598, 0.0926, 0.8749], ["C", "1a", 0.1781, 0.5099, 0.4262], ["C", "1a", 0.5808, 0.1468, 0.4765], ["C", "1a", 0.6958, 0.7172, 0.0812], ["C", "1a", 0.7084, 0.718, 0.7528], ["C", "1a", 0.751, 0.313, 0.3947], ["H", "1a", 0.0196, 0.3724, 0.6377], ["H", "1a", 0.1024, 0.0149, 0.1401], ["H", "1a", 0.069, 0.0609, 0.7282], ["H", "1a", 0.1163, 0.6691, 0.1027], ["H", "1a", 0.1174, 0.6653, 0.8617], ["H", "1a", 0.1833, 0.1649, 0.4041], ["H", "1a", 0.217, 0.2661, 0.9208], ["H", "1a", 0.2773, 0.821, 0.4318], ["H", "1a", 0.4399, 0.0691, 0.7979], ["H", "1a", 0.5673, 0.1579, 0.1482], ["H", "1a", 0.6056, 0.5491, 0.7254], ["H", "1a", 0.5748, 0.8066, 0.0595], ["H", "1a", 0.6047, 0.5464, 0.0571], ["H", "1a", 0.5966, 0.8168, 0.7423], ["H", "1a", 0.7262, 0.465, 0.4362], ["H", "1a", 0.8029, 0.7665, 0.2227], ["H", "1a", 0.8231, 0.7519, 0.6549], ["H", "1a", 0.8939, 0.4641, 0.9344], ["H", "1a", 0.8764, 0.086, 1.0075], ["O", "1a", 0.0374, 0.1355, 0.4459], ["O", "1a", 0.1567, 0.696, 0.4742], ["O", "1a", 0.3232, 0.4775, 0.3445], ["O", "1a", 0.3563, 0.0205, 0.8968], ["O", "1a", 0.4233, -0.0012, 0.3598], ["O", "1a", 0.6069, 0.1732, 0.6503], ["O", "1a", 0.7168, 0.2702, 0.1998], ["N", "1a", 0.8543, 0.7664, 0.9467]], "relaxed_in": "r²SCAN+rVV10", "starting_structure": "a measured one from the Crystallography Open Database"}, "ground_state": {"method": "r²SCAN+rVV10", "program": "our DFT code", "energy_above_hull_meV_per_atom": 165, "magnetic_order": "none"}, "run_times": {"this_property": ["Our DFT code, r²SCAN+rVV10 single point with density of states (36 atoms, 80 k-points, 720-point k-mesh for the density of states): 76 s on 16 vCPUs (AMD EPYC)."]}}